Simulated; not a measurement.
{"material": "amorphous Nb₀.₆Si₀.₄O₂.₃ on Ge", "family": "amorphous insulators on silicon, germanium and other cubic channels", "design": {"channel": "Ge", "host": "Nb", "guest": "Si", "share": 0.4, "nitrogen": 0}, "what": "one cell of amorphous Nb₀.₆Si₀.₄O₂.₃", "formula": "Nb18O69Si12", "method": "Quenched from the melt with the learned potential PET-MAD, which also gave the vibrations, and relaxed with its cell in r²SCAN (our DFT code). The gap with vibrations is from one snapshot, so its difference from the gap at rest is noisy. A gap is at Γ. It passes over one filled level for every 20 anions, and up to as many empty ones that are spread over fewer than ten atoms. The number of empty levels that are passed over is 1 in r²SCAN, 0 in HSE06, and in dielectric-dependent PBE0 0 at rest and 1 in the snapshot. So those four gaps may not all end on the same level. With no empty level passed over in each, and the same filled ones, the gaps would be 3.72, 4.79, 6.29 and 5.70 eV. Our DFT code is version 0.2.0, and VASP is version 6.6.1, in our patched build r10. PET-MAD gives forces in two ways, as the gradient of its energy and by a quicker direct prediction, which needn't agree with it. This cell was quenched with the gradient, and the glasses in the method's own check against measurements with the direct forces. The optical permittivity is from r²SCAN in VASP.", "check_against_measurements": {"summary": "This method failed its check, against internal photoemission from one group on 12 channels and photoemission from seven groups on silicon. Between channels, a change in the insulator's conduction edge over the channel's valence edge was 0.68 eV off (root mean square), where 0.5 was allowed and predicting no change gives 0.70. A change of insulator was 0.69 eV off for electrons, against 0.64, and 0.87 for holes, against 0.92. Without silica, both were about twice as far off as predicting no change. Against internal photoemission, the conduction edges of insulators other than silica lay 0.5 eV too low on silicon, on average, and 0.5 eV too high on germanium. Barriers for holes were 0.7 eV too high on average, and Al₂O₃'s and HfO₂'s on silicon 0.9 to 2.3 eV too high. Nine of the alloy channels weren't compared, SiGe among them. The channel's gap, which the barrier for electrons subtracts, is unchecked, as are the density, the permittivity and the bonds.", "properties": {}}, "caveats": ["By our own rule, a cell is partly crystallised if its cations' strongest Bragg peak is over half a perfect crystal's. Glassy ones have 0.15 to 0.4 of it, and some lie between.", "The hybrid's gaps of these glasses can miss those of real films by about 2 eV either way. Silica's is 9.9 eV against a measured 8.9 (Afanas'ev and Stesmans, 2000)."], "quench_ps": 13.8, "partly_crystallised": false, "density_g_cm3": 3.156, "optical_permittivity_zz": 3.042, "gap_ev": {"r2scan": 3.921, "hse06": 4.786, "dielectric_dependent_pbe0": 6.289, "dielectric_dependent_pbe0_with_vibrations": 5.777}, "cations": {"Nb": {"anions_around": 5.0, "median_bond_angstrom": 1.918}, "Si": {"anions_around": 4.0, "median_bond_angstrom": 1.618}}, "largest_force_left_ev_angstrom": 0.052, "structure_from_learned_potential": {"lattice_angstrom": [[11.787, 0.0, 0.0], [0.0, 11.787, 0.0], [0.0, 0.0, 11.787]], "sites_fractional": [["Nb", 0.0623, 0.5127, 0.2318], ["Nb", 0.961, 0.8783, 0.0964], ["Nb", 0.2599, 0.3723, 0.0948], ["Si", 0.1311, 0.734, 0.417], ["Si", 0.1274, 0.3828, 0.5819], ["O", 0.1306, 0.6483, 0.308], ["O", 0.8777, 0.75, 0.1325], ["Nb", 0.3918, 0.3087, 0.486], ["O", 0.2239, 0.5458, 0.1388], ["O", 0.5307, 0.3922, 0.475], ["O", 0.4198, 0.7808, 0.8295], ["O", 0.6516, 0.5764, 0.4896], ["O", 0.134, 0.2855, 0.679], ["Nb", 0.7061, 0.7278, 0.4777], ["O", 0.3517, 0.7696, 0.1899], ["O", 0.0513, 0.9691, 0.9861], ["O", 0.9664, 0.9672, 0.2294], ["O", 0.8437, 0.1783, 0.4716], ["O", 0.7681, 0.0833, 0.2132], ["O", 0.4723, 0.663, 0.6303], ["O", 0.8198, 0.9765, 0.4396], ["O", 0.3894, 0.0127, 0.2166], ["Nb", 0.5816, 0.7214, 0.9184], ["O", 0.2455, 0.3799, 0.5114], ["Si", 0.6392, 0.0854, 0.7566], ["O", 0.2678, 0.7004, 0.9659], ["Si", 0.9528, 0.7809, 0.587], ["Si", 0.638, 0.3491, 0.7769], ["O", 0.2621, 0.0596, 0.5137], ["O", 0.6254, 0.7938, 0.7856], ["O", 0.239, 0.6671, 0.746], ["O", 0.1973, 0.6762, 0.5227], ["O", 0.523, 0.0232, 0.7168], ["O", 0.988, 0.5613, 0.1033], ["O", 0.7406, 0.0408, 0.6727], ["Si", 0.6434, 0.4472, 0.5322], ["Si", 0.2932, 0.0929, 0.1612], ["O", 0.1879, 0.3533, 0.9711], ["O", 0.8281, 0.9572, 0.0349], ["O", 0.7618, 0.7498, 0.3457], ["Si", 0.8807, 0.3948, 0.8917], ["O", 0.8272, 0.7282, 0.5856], ["O", 0.9692, 0.3178, 0.8255], ["O", 0.0945, 0.1375, 0.8444], ["Nb", 0.7057, 0.0561, 0.0499], ["Nb", 0.2315, 0.703, 0.1184], ["Si", 0.5186, 0.4546, 0.9763], ["O", 0.534, 0.7908, 0.049], ["Nb", 0.8686, 0.0484, 0.5809], ["O", 0.6301, 0.4335, 0.6695], ["O", 0.6062, 0.8384, 0.5436], ["Nb", 0.5038, 0.8004, 0.665], ["O", 0.4183, 0.1988, 0.5979], ["O", 0.948, 0.4707, 0.3288], ["O", 0.9474, 0.9133, 0.6249], ["O", 0.29, 0.0698, 0.7767], ["O", 0.1103, 0.8, 0.1273], ["Si", 0.1489, 0.6389, 0.6473], ["Si", 0.2857, 0.7554, 0.8394], ["O", 0.3153, 0.2243, 0.1354], ["O", 0.9086, 0.5281, 0.8884], ["O", 0.7637, 0.3529, 0.2657], ["O", 0.5497, 0.8418, 0.3048], ["O", 0.1908, 0.854, 0.3804], ["O", 0.4084, 0.428, 0.0492], ["Nb", 0.8782, 0.0735, 0.3218], ["O", 0.8714, 0.3628, 0.0289], ["Nb", 0.8891, 0.6531, 0.9947], ["O", 0.2659, 0.0387, 0.0345], ["O", 0.1337, 0.3743, 0.2121], ["O", 0.756, 0.3701, 0.8424], ["O", 0.3781, 0.2386, 0.3599], ["O", 0.6758, 0.2187, 0.0636], ["O", 0.2099, 0.8709, 0.8406], ["O", 0.5395, 0.3678, 0.8719], ["O", 0.0298, 0.0489, 0.4415], ["O", 0.582, 0.9902, 0.1042], ["O", 0.117, 0.5059, 0.6421], ["Nb", 0.7377, 0.3506, 0.116], ["Nb", 0.8867, 0.331, 0.4066], ["Nb", 0.1708, 0.0128, 0.3966], ["O", 0.0143, 0.3539, 0.5056], ["O", 0.0348, 0.7116, 0.6724], ["O", 0.6284, 0.4558, 0.0647], ["O", 0.3716, 0.892, 0.6213], ["O", 0.6294, 0.22, 0.7338], ["O", 0.1888, 0.0807, 0.2521], ["O", 0.7296, 0.6747, 0.9632], ["Nb", 0.3699, 0.0492, 0.6505], ["Nb", 0.4797, 0.8792, 0.1844], ["O", 0.0052, 0.7675, 0.4593], ["Nb", 0.1752, 0.0141, 0.9057], ["O", 0.7626, 0.3878, 0.4934], ["Si", 0.038, 0.2235, 0.7547], ["O", 0.5116, 0.5785, 0.9176], ["O", 0.9426, 0.2231, 0.2965], ["O", 0.9547, 0.1508, 0.6728], ["O", 0.6712, 0.0621, 0.8889], ["O", 0.9668, 0.7662, 0.937]]}, "structure_after_r2scan": {"lattice_angstrom": [[11.924, 0.093, -0.134], [0.093, 12.011, -0.213], [-0.134, -0.213, 11.443]], "sites_fractional": [["Nb", 0.0613, 0.516, 0.229], ["Nb", 0.9617, 0.881, 0.0854], ["Nb", 0.2604, 0.3796, 0.0874], ["Si", 0.1285, 0.7411, 0.4171], ["Si", 0.1345, 0.3809, 0.5842], ["O", 0.1316, 0.6574, 0.3015], ["O", 0.8817, 0.7593, 0.1344], ["Nb", 0.3997, 0.3039, 0.4914], ["O", 0.2239, 0.55, 0.1376], ["O", 0.5421, 0.3779, 0.4846], ["O", 0.4143, 0.769, 0.8228], ["O", 0.6541, 0.5658, 0.5077], ["O", 0.1386, 0.2938, 0.6892], ["Nb", 0.7048, 0.7112, 0.4798], ["O", 0.3503, 0.7829, 0.1994], ["O", 0.0445, 0.9664, 0.9689], ["O", 0.9722, 0.9767, 0.2219], ["O", 0.8494, 0.1801, 0.4717], ["O", 0.7602, 0.0753, 0.2177], ["O", 0.4392, 0.6509, 0.6062], ["O", 0.8289, 0.978, 0.4365], ["O", 0.3918, 0.0279, 0.2171], ["Nb", 0.5724, 0.7139, 0.9129], ["O", 0.2535, 0.3736, 0.5184], ["Si", 0.6451, 0.087, 0.7464], ["O", 0.2708, 0.7077, 0.9757], ["Si", 0.9533, 0.7872, 0.5883], ["Si", 0.6416, 0.3413, 0.7849], ["O", 0.2622, 0.0598, 0.5153], ["O", 0.613, 0.7641, 0.7679], ["O", 0.2317, 0.6592, 0.753], ["O", 0.193, 0.6803, 0.5237], ["O", 0.5304, 0.024, 0.7079], ["O", 0.9824, 0.5684, 0.1031], ["O", 0.7488, 0.0439, 0.6651], ["Si", 0.6519, 0.4379, 0.5433], ["Si", 0.2907, 0.1028, 0.1638], ["O", 0.197, 0.3667, 0.9535], ["O", 0.8233, 0.9559, 0.0327], ["O", 0.7432, 0.7158, 0.3373], ["Si", 0.8802, 0.3937, 0.9025], ["O", 0.8274, 0.7427, 0.5854], ["O", 0.9735, 0.322, 0.836], ["O", 0.1061, 0.1459, 0.8526], ["Nb", 0.7019, 0.0555, 0.0474], ["Nb", 0.2306, 0.7084, 0.132], ["Si", 0.5197, 0.4522, 0.9825], ["O", 0.5225, 0.7952, 0.0407], ["Nb", 0.8807, 0.0523, 0.5814], ["O", 0.6397, 0.4315, 0.6846], ["O", 0.5873, 0.8102, 0.5276], ["Nb", 0.4855, 0.7799, 0.65], ["O", 0.4171, 0.1941, 0.6014], ["O", 0.9579, 0.4696, 0.3326], ["O", 0.9559, 0.9181, 0.6301], ["O", 0.2961, 0.063, 0.7814], ["O", 0.1101, 0.8058, 0.123], ["Si", 0.1439, 0.6379, 0.6464], ["Si", 0.2823, 0.7519, 0.8437], ["O", 0.3048, 0.2293, 0.1283], ["O", 0.8913, 0.5258, 0.8907], ["O", 0.7661, 0.362, 0.2769], ["O", 0.5617, 0.8701, 0.2935], ["O", 0.1863, 0.8579, 0.3843], ["O", 0.4121, 0.4281, 0.0567], ["Nb", 0.8789, 0.0744, 0.3193], ["O", 0.8784, 0.3695, 0.0441], ["Nb", 0.879, 0.6577, 0.995], ["O", 0.2585, 0.0348, 0.0385], ["O", 0.13, 0.3799, 0.1976], ["O", 0.7576, 0.3514, 0.8597], ["O", 0.3837, 0.2355, 0.3587], ["O", 0.6883, 0.2182, 0.0697], ["O", 0.2123, 0.8685, 0.8361], ["O", 0.5413, 0.3609, 0.8771], ["O", 0.0309, 0.0537, 0.4491], ["O", 0.5725, 0.9966, 0.0854], ["O", 0.1146, 0.5075, 0.6331], ["Nb", 0.742, 0.3529, 0.1217], ["Nb", 0.8924, 0.3301, 0.4076], ["Nb", 0.1678, 0.0154, 0.3967], ["O", 0.0254, 0.3444, 0.5027], ["O", 0.0314, 0.7113, 0.6724], ["O", 0.6304, 0.4547, 0.0724], ["O", 0.3696, 0.8912, 0.6148], ["O", 0.6312, 0.2188, 0.7255], ["O", 0.1893, 0.0892, 0.2561], ["O", 0.7207, 0.6798, 0.9672], ["Nb", 0.3755, 0.0455, 0.6519], ["Nb", 0.4756, 0.8923, 0.1772], ["O", 0.0024, 0.7717, 0.4563], ["Nb", 0.1736, 0.0119, 0.9024], ["O", 0.7744, 0.3857, 0.5066], ["Si", 0.0468, 0.2309, 0.7634], ["O", 0.511, 0.5715, 0.9209], ["O", 0.9369, 0.2227, 0.2889], ["O", 0.9647, 0.1554, 0.6785], ["O", 0.677, 0.0668, 0.8819], ["O", 0.9537, 0.7641, 0.9292]]}, "run_times": ["r²SCAN and HSE06 on the channel's crystal in our DFT code (8 atoms): 44 s on 16 vCPUs (Intel Xeon).", "melt and quench of the insulator on the channel with PET-MAD, 10 runs (236 atoms): 551 to 1,412 s each on 16 vCPUs (AMD EPYC, Intel Xeon).", "r²SCAN relaxation of the stack in our DFT code, 10 runs (236 atoms): 270 to 757 s each on 16 vCPUs (AMD EPYC, Intel Xeon).", "melt, quench and vibrations of the glass with PET-MAD, on its energy's gradient, 6 runs (99 atoms): 3,130 to 3,443 s each on 4 vCPUs (AMD EPYC).", "r²SCAN relaxation of the glass in our DFT code, 6 runs (99 atoms): 164 to 548 s each on 16 vCPUs (AMD EPYC, Intel Xeon).", "levels of the glass in our DFT code, once with HSE06 and twice with dielectric-dependent PBE0, 6 runs (99 atoms): 202 to 544 s each on 16 vCPUs (AMD EPYC, Intel Xeon)."]}